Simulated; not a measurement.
{"formula": "Li2Mg2MnFe(PO4)4", "space_group": "P1", "property": "magnetic ground state among collinear orders", "method": {"name": "r²SCAN+U (U = 1.7 eV on Mn and 2.5 eV on Fe)", "program": "dft", "known_error": "On oxides and halides with a U in our tests, it told rightly whether a magnet has a net moment or is an antiferromagnet in 158 of 184, missed measured ordered moments by 0.3 μB on average, and gave an order to 10 of 11 that really have none. Its competing phases and elements may have used any of our builds. Put on one zero, their energies agreed within 0.13 meV per atom in nine of ten, but about one magnetic run in fifty ended in another state."}, "notes": ["The moments are spins alone, and a site's is that within a sphere whose radius is about 0.4 of its atom's shortest bond.", "A label such as O1 counts that element's sites, in the structure's order.", "In our tests on oxides, the gap in r²SCAN with a U missed measured ones by 0.5 eV on average, and was about as often too wide as too narrow."], "caution": "Some of these results are doubtful; see the notes after them.", "values": {"magnetic_order": "antiferromagnetic", "kind_of_order_is_decided_in_this_method": true, "net_moment_μB_per_formula_unit": 0.0, "site_moments_μB": {"Mn": [3.35, -3.35], "Fe": [4.0, -4.0], "O1": [0.07, -0.07], "O6": [0.06, -0.06], "O7": [0.07, -0.07], "O12": [0.06, -0.06], "O14": [0.07, -0.07], "O15": [0.08, -0.08]}, "list_of_orders": [{"order": "the ground state's order (spins opposed in all of the Mn–Mn pairs at 4.76 Å, none of the Fe–Mn pairs at 5.34 Å and none at 5.39 Å)", "energy_meV_per_magnetic_atom": -4.6}, {"order": "spins opposed in all of the Mn–Mn pairs at 4.76 Å, all of the Fe–Mn pairs at 5.34 Å and none at 5.39 Å", "energy_meV_per_magnetic_atom": -4.5}, {"order": "spins opposed in none of the Mn–Mn pairs at 4.76 Å, all of the Fe–Mn pairs at 5.34 Å and all at 5.39 Å", "energy_meV_per_magnetic_atom": -3.6}, {"order": "Fe opposed to Mn (spins opposed in none of the Mn–Mn pairs at 4.76 Å, all of the Fe–Mn pairs at 5.34 Å and all at 5.39 Å)", "energy_meV_per_magnetic_atom": -1.9}, {"order": "parallel spins", "energy_meV_per_magnetic_atom": 0}]}, "structure": {"cell": {"a": 4.764, "b": 5.889, "c": 9.967, "alpha": 90.14, "beta": 90.74, "gamma": 90.38}, "sites": [["Li", "1a", 0, 0, 0], ["Li", "1a", 0.4874, 0.4186, 0.4986], ["Mg", "1a", 0.0259, 0.2065, 0.2844], ["Mg", "1a", 0.4727, 0.2104, 0.782], ["Mn", "1a", 0.5526, 0.7095, 0.2234], ["Fe", "1a", 0.969, 0.7086, 0.7288], ["P", "1a", 0.0887, 0.7083, 0.4057], ["P", "1a", 0.4141, 0.7109, 0.9108], ["P", "1a", 0.572, 0.2112, 0.1009], ["P", "1a", 0.9183, 0.2088, 0.6017], ["O", "1a", 0.1581, 0.7116, 0.5564], ["O", "1a", 0.2226, 0.9071, 0.3306], ["O", "1a", 0.2323, 0.496, 0.3456], ["O", "1a", 0.2344, 0.2218, 0.6144], ["O", "1a", 0.2573, 0.198, 0.1129], ["O", "1a", 0.2581, 0.9175, 0.8459], ["O", "1a", 0.2726, 0.5133, 0.8329], ["O", "1a", 0.3368, 0.7085, 0.0605], ["O", "1a", 0.6747, 0.2111, 0.9574], ["O", "1a", 0.707, 0.4112, 0.1822], ["O", "1a", 0.727, 0.0058, 0.1712], ["O", "1a", 0.7306, 0.7227, 0.8936], ["O", "1a", 0.7657, 0.7002, 0.3864], ["O", "1a", 0.7712, 0.4179, 0.673], ["O", "1a", 0.7901, 0.0075, 0.6829], ["O", "1a", 0.8115, 0.2097, 0.4579]], "relaxed_in": "r²SCAN+U (U = 1.7 eV on Mn and 2.5 eV on Fe)", "starting_structure": "a calculated one from the Materials Project"}, "ground_state": {"method": "r²SCAN+U", "program": "dft", "energy_above_hull_meV_per_atom": 10}, "notes_on_the_results": {"notes": ["By their coarse meshes of k-points, the list's energies can be several meV off.", "Spins are opposed in all of the Fe–Fe pairs at 4.76 Å and in all of the Mn–Mn pairs at 4.76 Å. The spins form (1 −1 0) layers 1.6 to 2.2 Å apart, two up and two down.", "This is the lowest state found from 16 collinear starts. The list's distances and energies, per Mn or Fe atom, are from rougher runs with fewer k-points, on the structure relaxed from parallel spins. With the full k-points, and relaxed only where that promised a gain, this state lies 4.6 meV per Mn or Fe atom below parallel spins. Relaxing this order promised next to no gain, so its structure is the one to which the parallel start relaxed. In rougher runs, whose k-points may differ, another magnetic order lies only 2.7 meV per Mn or Fe atom above the one that is given, and has a gap in r²SCAN+U that is about 0.5 eV narrower. The list leaves out further states, from −3.5 up.", "The electrons with a U may settle in several states, and this is the lowest that a search found in this cell."]}}